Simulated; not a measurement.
{"formula": "Bi", "space_group": "C2/m", "property": "dilute substitutional solute", "of": {"solute": "Ba"}, "method": {"name": "r²SCAN+rVV10 supercell, relaxed in a fixed cell and corrected for its strain", "program": "dft", "known_error": "In pure non-magnetic metals, plain r²SCAN missed 22 measured heats of solution by 0.13 eV on average and up to 0.5, 32 changes of volume by 0.6 Å³ and up to 3.8, with transition metals' the worst, and 18 bindings with a vacancy by 0.07 eV and up to 0.2, and all three heats at saturation were 0.3 to 0.7 eV too high."}, "notes": ["One atom of Ba took the place of one of Bi in a supercell of 48 atoms that repeats every 12.6 Å, and the atoms were relaxed in the fixed cell.", "The values leave out spin–orbit coupling."], "caution": "The crystal's structure or ground state is in some doubt; see the notes after the results.", "values": {"replaces": "Bi", "heat_of_solution_from_its_element_eV": -1.87, "the_same_with_the_replaced_atom_put_in_its_reference_form_eV": -1.94, "heat_of_solution_at_saturation_eV": null, "change_of_volume_Å3_per_solute_atom": 19.0}, "structure": {"cell": {"a": 6.79, "b": 6.233, "c": 3.318, "beta": 109.23}, "sites": [["Bi", "4i", 0.2411, 0, 0.1223]], "relaxed_in": "r²SCAN+rVV10", "starting_structure": "a calculated one from the Materials Project"}, "ground_state": {"method": "r²SCAN+rVV10", "program": "dft", "energy_above_hull_meV_per_atom": 66, "magnetic_order": "none"}, "notes_on_the_results": {"notes": ["Its heat of solution is −1.87 eV, counted from bcc Ba (space group Im-3m), so dissolving it gives off heat. At saturation the heat is 0.58 eV, with a chemical potential, counted from the element at 0 K, of −2.45 eV for Ba, in equilibrium with elemental Bi and solid BaBi₂ (structure by analogy). That heat depends on how stable solid BaBi₂ really is, for which only a predicted structure was used. The higher the heat at saturation, the less dissolves. The host lies 66 meV per atom above the reference form of its element. The replaced atom is counted as joining the host itself, but the solute's chemical potential at saturation is the one beside that form, so where a compound sets it, that heat is lower than it would be beside the host. The heat at saturation isn't settled for this form of the host, and is only for information.", "Relaxing moves the nearest atoms: 6 Bi by 0.12 to 0.29 Å outwards. The Ba ends 0.28 Å off the site, and as nearest neighbours has 9 Bi at 3.48 to 3.86 Å. By the cell's stress and the host's bulk modulus, each atom of Ba would swell the crystal by 19.0 Å³, or 57% of a mean atom's volume. For the fixed cell's strain, 0.02 eV has been taken off its energy there. One Bi lies 7.6 Å away, about as far as the supercell reaches, yet its bond to one Bi, which is 6.2 Å from the defect, goes from 3.34 to 3.47 Å. So the distortion may be that of the defect and its copies together, and a lone one's may differ. The solute is set against the supercell relaxed without it, which lies 0.05 eV above the undistorted crystal. This state has no moments, and no run started with one on the solute.", "No site between the atoms was calculated. The cell was relaxed again after the Ba had been pushed 0.3 Å off its place, so that no symmetry could hold it. That gained no more than 0.02 eV. A lower form may still have been missed. Zero-point motion and the entropy of vibrations are left out.", "The remaining notes are on the crystal's structure and ground state.", "Started from a learned potential's guess instead, DFT relaxes the crystal into another form, with space group Pm-3m and 33.80 Å³ per atom, which is 13 meV per atom lower.", "Another structure of this formula, a measured one (COD 9009658) in space group R-3m, lies 66 meV per atom below the crystal."]}, "run_times": {"this_property": ["Choice of a supercell: 3 s on 16 vCPUs (Intel Xeon).", "r²SCAN+rVV10 single point (2 atoms, 2,160 k-points): 16 s on 16 vCPUs (AMD EPYC).", "r²SCAN+rVV10 single point, 4 runs: from 13 s (2 atoms, 2,160 k-points) to 6.3 min (48 atoms, 90 k-points) on 16 vCPUs (Intel Xeon), summing to 12 min.", "r²SCAN+rVV10 relaxation in a fixed cell, 3 runs (48 atoms, 12 k-points): from 47 s to 2.4 min (both of those: 6 steps) on 16 vCPUs (Intel Xeon), summing to 4.5 min.", "Together these used 4.6 vCPU-hours.", "Its runs, timed or not, include those on the perfect crystal, but not any shared ones behind its elements' energies and its competing phases."]}}